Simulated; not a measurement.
{"formula": "NbNi2Ru", "space_group": "P4/mmm", "property": "Mössbauer parameters", "of": {"nucleus": "99Ru"}, "method": {"name": "r²SCAN", "program": "dft", "known_error": "In our tests its isomer shifts missed 11 measured ones by 0.06 mm/s on average, of a range of 1.9."}, "notes": ["The parameters are for atoms at rest. Velocities are for the γ ray of 89.4 keV. The coupling is eQVzz, for the excited level's tabulated quadrupole moment Q of +231 mb (Stone, IAEA, INDC(NDS)-0833, 2021).", "The hyperfine field rests on the calculated magnetic order, leaves out its orbital and dipolar parts, which can be as large, and isn't given as a value. In our tests on two oxides, with parallel spins, it was 0.9 and 2.9 times the measured one.", "The isomer shift is against Ru metal, from the density at the nucleus by a straight line that is fitted to the measured shifts of 11 sites. Four of those are complex ions, which we calculated in salts of our own choice. We haven't compared this nucleus's calculated couplings with measured ones.", "The gradients are those of the magnetic state, whose order, uneven filling of the orbitals or slight distortion can give a site a gradient or an asymmetry that the structure's symmetry forbids."], "caution": "The crystal's structure or ground state is in some doubt; see the notes after the results.", "structure": {"cell": {"a": 3.666, "c": 3.841}, "sites": [["Nb", "1a", 0, 0, 0], ["Ni", "2e", 0, 0.5, 0.5], ["Ru", "1c", 0.5, 0.5, 0]], "relaxed_in": "r²SCAN", "starting_structure": "a calculated one from the Alexandria database"}, "values": {"sites": {"Ru": {"isomer_shift_mm_per_s": 0.01, "quadrupole_coupling_mm_per_s": -0.56, "Vzz_1e21_V_per_m2": -7.17, "asymmetry": 0, "Vzz_axis": "along c", "contact_hyperfine_field_T": null}}}, "ground_state": {"method": "r²SCAN", "program": "dft", "energy_above_hull_meV_per_atom": 0, "magnetic_order": "ferromagnetic"}, "notes_on_the_results": {"notes": ["At Ru the calculation gives a contact hyperfine field of −7.5 T, counted as positive along the crystal's net spin moment.", "By Löwdin's projections, Ru's d orbitals hold 7.45 electrons, and dxy + dx²−y² − (dxz + dyz)/2 − dz² is +0.01, with z along the axis of Vzz. These counts move charge from anions to cations, so they compare only between sites with like neighbours, and to about 0.03 electron. A positive imbalance makes Vzz more positive, but uneven p orbitals, which aren't counted, often outweigh it.", "The remaining notes are on the crystal's structure and ground state.", "DFT often gives a metal weak moments that the real one lacks, so this one's may not be real."]}, "run_times": {"this_property": ["r²SCAN single point with electric field gradients, 2 runs (4 atoms, spin-polarised): 40 s (7,260 k-points) and 90 s (19,360 k-points) on 16 vCPUs (AMD EPYC).", "r²SCAN single point (4 atoms, 3,888 k-points, spin-polarised): 1.7 min on 4 vCPUs (AMD EPYC).", "Together these used 41 vCPU-minutes."]}}